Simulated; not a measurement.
{"formula": "AgCu2AsS4", "space_group": "I-42m", "property": "phonon spectrum", "method": {"name": "harmonic phonons by finite displacements in r²SCAN", "program": "The DFT code for the forces and phonopy 4.13 for the interpolation, with our own scripts for the force constants and sums", "known_error": "In our tests of r²SCAN on insulators without moments, the highest optical frequency at Γ, without any longitudinal shift, was typically 1.3% from the measured one (91 crystals) and the entropy at 298 K 1.2% (62), with nine in ten within about 6 and 4%, but one soft polar mode was 30% too low."}, "notes": ["The force constants are from frozen waves at 4 distinct wavevectors, on a superlattice that is at least 11 Å across.", "The LO–TO splitting is from Born charges and ε∞ found by perturbation theory with r²SCAN.", "The optical frequencies at Γ are without the shift of the longitudinal modes.", "The sums over the modes are given whether or not the crystal survives to each temperature, and leave out anharmonicity and thermal expansion.", "An instability between the calculated wavevectors could be missed, as could a weak one to a uniform strain.", "The Debye temperature is that of a Debye spectrum with the same mean frequency, and can lie far from the usual one, which rests on the sound waves.", "The dispersion's lines are in the reciprocal axes of the conventional cell, and run from Γ up to the wave that doubles the primitive cell. A point with * is interpolated, which is least sure for the lowest branches, and can make a real mode imaginary. At ζ = 0 the longitudinal modes have their shift for that direction.", "Wavevectors q are in the reciprocal axes of the conventional cell.", "The remaining notes are on the crystal's structure and ground state.", "r²SCAN puts Cu's and Ag's filled d levels too high, so such a compound's gap is typically 0.6 to 1.1 eV too narrow, and can close."], "values": {"has_imaginary_modes": false, "highest_frequency_cm-1": 365, "optical_frequencies_at_gamma_cm-1": [37, 37, 70, 77, 104, 104, 143, 143, 154, 235, 235, 238, 251, 251, 263, 277, 294, 316, 340, 340, 345], "highest_longitudinal_frequency_at_gamma_cm-1": 357, "frequencies_at_zone_boundary_cm-1": {"q = (0, 0, 1)": [42, 42, 57, 57, 60, 69, 97, 97, 117, 145, 150, 150, 228, 228, 233, 246, 253, 253, 268, 302, 322, 352, 352, 365], "q = (1/2, 1/2, 0)": [42, 47, 50, 53, 60, 68, 84, 93, 128, 139, 144, 160, 218, 229, 233, 240, 261, 262, 279, 300, 321, 345, 348, 358], "q = (1/2, 0, 1/2)": [43, 46, 53, 69, 71, 85, 93, 93, 116, 138, 144, 155, 205, 229, 251, 253, 261, 269, 271, 279, 317, 343, 349, 362]}, "dispersion_cm-1": {"(ζ, 0, 0)": {"ζ = 0": [0, 0, 0, 37, 37, 70, 77, 104, 105, 143, 144, 154, 235, 238, 241, 251, 254, 263, 277, 294, 317, 340, 345, 350], "ζ = 1/4*": [30, 37, 45, 48, 65, 77, 77, 101, 101, 142, 142, 156, 216, 237, 248, 253, 258, 263, 275, 289, 316, 343, 344, 354], "ζ = 1/2*": [45, 49, 52, 65, 74, 85, 93, 94, 111, 140, 144, 156, 204, 230, 252, 253, 262, 265, 271, 280, 317, 346, 350, 360], "ζ = 3/4*": [45, 48, 55, 66, 67, 70, 92, 98, 119, 146, 148, 149, 211, 228, 246, 248, 257, 259, 270, 293, 319, 350, 357, 360], "ζ = 1": [42, 42, 57, 57, 60, 69, 97, 97, 117, 145, 150, 150, 228, 228, 233, 246, 253, 253, 268, 302, 322, 352, 352, 365]}, "(ζ, ζ, 0)": {"ζ = 0": [0, 0, 0, 37, 37, 70, 77, 104, 105, 143, 144, 154, 235, 238, 241, 251, 254, 263, 277, 294, 317, 340, 345, 350], "ζ = 1/8*": [24, 25, 37, 42, 53, 73, 76, 100, 104, 142, 144, 156, 224, 233, 251, 251, 255, 264, 275, 293, 316, 341, 345, 352], "ζ = 1/4*": [38, 42, 44, 50, 75, 81, 89, 91, 102, 139, 145, 158, 215, 226, 252, 253, 258, 266, 267, 295, 319, 343, 345, 356], "ζ = 3/8*": [43, 47, 50, 52, 68, 74, 84, 95, 119, 139, 145, 160, 219, 220, 244, 245, 261, 261, 275, 299, 321, 344, 346, 358], "ζ = 1/2": [42, 47, 50, 53, 60, 68, 84, 93, 128, 139, 144, 160, 218, 229, 233, 240, 261, 262, 279, 300, 321, 345, 348, 358]}, "(0, 0, ζ)": {"ζ = 0": [0, 0, 0, 37, 37, 70, 77, 104, 104, 143, 143, 156, 235, 235, 243, 251, 251, 263, 277, 294, 317, 340, 340, 357], "ζ = 1/4*": [20, 20, 35, 39, 39, 71, 76, 103, 103, 144, 144, 155, 234, 234, 240, 251, 251, 262, 275, 296, 317, 342, 342, 358], "ζ = 1/2*": [34, 34, 46, 46, 57, 73, 82, 100, 100, 147, 147, 153, 232, 232, 236, 252, 252, 258, 272, 299, 318, 346, 346, 362], "ζ = 3/4*": [40, 40, 54, 54, 60, 70, 98, 98, 105, 149, 149, 149, 229, 229, 233, 250, 253, 253, 269, 301, 321, 350, 350, 364], "ζ = 1": [42, 42, 57, 57, 60, 69, 97, 97, 117, 145, 150, 150, 228, 228, 233, 246, 253, 253, 268, 302, 322, 352, 352, 365]}}, "density_of_states": {"bin_width_cm-1": 20, "percent_of_modes": [0, 2, 14, 9, 9, 3, 2, 11, 0, 0, 4, 5, 12, 8, 5, 4, 1, 11, 2]}, "mean_frequency_cm-1": 186, "mean_frequency_by_element_cm-1": {"Ag": 71, "Cu": 110, "As": 200, "S": 249}, "debye_temperature_of_the_mean_frequency_K": 357, "widest_gap_cm-1": 43, "branch_groups": [{"branches": 9, "range_cm-1": [0, 128], "kinetic_energy_percent": {"Cu": 48, "Ag": 29, "S": 14}}, {"branches": 3, "range_cm-1": [138, 161], "kinetic_energy_percent": {"As": 37, "Cu": 33, "S": 23}}, {"branches": 8, "range_cm-1": [204, 302], "kinetic_energy_percent": {"S": 87}}, {"branches": 1, "range_cm-1": [316, 322], "kinetic_energy_percent": {"S": 99}}, {"branches": 3, "range_cm-1": [340, 365], "kinetic_energy_percent": {"S": 68, "As": 32}}], "zero_point_energy_meV_per_atom": 34.6, "vibrational_free_energy_meV_per_atom": {"50 K": 34, "100 K": 29, "200 K": 9, "298 K": -21, "600 K": -157, "1000 K": -395}, "vibrational_entropy_J_per_K_mol_atoms": {"50 K": 5.2, "100 K": 12.8, "200 K": 25.3, "298 K": 34.0, "600 K": 50.7, "1000 K": 63.3}, "isochoric_heat_capacity_J_per_K_mol_atoms": {"50 K": 7.9, "100 K": 14.5, "200 K": 20.9, "298 K": 22.9, "600 K": 24.4, "1000 K": 24.7}, "isochoric_specific_heat_at_298_K_J_per_g_K": 0.418, "mean_on_site_force_constant_N_per_m": {"Ag": 49, "Cu": 59, "As": 231, "S": 130}, "rms_displacement_along_one_axis_at_298_K_Å": {"Ag": 0.159, "Cu": 0.137, "As": 0.089, "S": 0.108}, "rms_displacement_along_one_axis_at_0_K_Å": {"Ag": 0.053, "Cu": 0.055, "As": 0.04, "S": 0.053}, "rms_displacement_by_axis_at_298_K_Å": {"Ag": {"c": 0.155, "perpendicular to c": 0.161}, "Cu": {"c": 0.138, "perpendicular to c": 0.137}, "As": {"c": 0.088, "perpendicular to c": 0.089}, "S": {"c": 0.114, "perpendicular to c": 0.105}}}, "structure": {"cell": {"a": 5.53, "c": 10.172}, "sites": [["Ag", "2a", 0, 0, 0], ["Cu", "4d", 0, 0.5, 0.25], ["As", "2b", 0, 0, 0.5], ["S", "8i", 0.2265, 0.2265, 0.3661]], "relaxed_in": "r²SCAN", "starting_structure": "a calculated one from the Alexandria database"}, "ground_state": {"method": "r²SCAN", "program": "dft", "energy_above_hull_meV_per_atom": 21, "magnetic_order": "none"}, "notes_on_the_results": {"notes": ["The zone's boundary is listed only where a wave doubles the cell. The softest mode there has 79% of its kinetic energy on Ag and 14% on S, and moves the atoms mostly perpendicular to c. Ag moves furthest."]}, "run_times": {"this_property": ["r²SCAN single point (8 atoms, 8×8×8 k-mesh): 25 s on 4 vCPUs (AMD EPYC).", "r²SCAN single point, 34 runs: from 18 s (8 atoms, 8×8×8 k-mesh) to 51 s (16 atoms, 256 k-points) on 16 vCPUs, summing to 20 min.", "r²SCAN DFPT permittivity and Born charges with their ground state (8 atoms, 245 k-points, further k-points of its own for the field's response): 35 s on 16 vCPUs (AMD EPYC).", "phonopy, phonon spectrum and thermal properties from given force constants (8 atoms): 2 s on 4 vCPUs (Intel Xeon).", "phonopy, phonon density of states from given force constants (8 atoms): 2 s on 4 vCPUs (Intel Xeon).", "phonopy, phonon dispersion from given force constants (8 atoms): 1 s on 4 vCPUs (Intel Xeon).", "Together these used 5.4 vCPU-hours."]}}